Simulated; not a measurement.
{"formula": "C9H7AgBF4N7", "space_group": "P2_1/m", "property": "orbital make-up of the electronic states", "method": {"name": "r²SCAN+rVV10, with Löwdin's projections of the states", "program": "our DFT code", "known_error": "In our tests on 61 crystals, our DFT code and VASP agreed within 0.05 eV on a centre and 1 point on a share nine times in ten, but another choice of orbitals often changes a share by 10 to 60% of itself, and typically moves a centre by 0.1 eV, or by 0.3 for an early metal's d and 0.7 for a metal's p."}, "notes": ["Our DFT code projects the states on free atoms' orbitals, made orthogonal by Löwdin's method, and our own script averages over energy, so counts and shares are approximate.", "A shell's centre is the mean energy of the middle 80% of its filled states, over all its element's atoms, and its marks are the means around their 10% and 90% points. Its count includes its share of the bonds, so a formally empty shell has one too.", "Energies are from the valence-band top, and states are counted down to −12 eV. A shell may have gaps between its marks, so its centre is a mean and needn't be a level. Weight in a distant band can pull a mark far out, and the centre too.", "The shares of the highest filled and the lowest empty state are means over any states that are degenerate with them. Those within 0.3 eV can differ, since a flatter band nearby can outweigh that state.", "The rest of the states lies in shells that aren't named, such as most elements' outer s, or in no orbital, as between the atoms. Most metals' empty p shells aren't projected on, so their neighbours' counts and shares take in part of that weight.", "The remaining notes are on the crystal's structure and ground state.", "r²SCAN+rVV10 puts Cu's and Ag's filled d levels too high, so such a compound's gap is typically 0.6 to 1.1 eV too narrow, and can close."], "caution": "Some of these results are doubtful; see the notes after them.", "structure": {"cell": {"a": 5.572, "b": 14.155, "c": 7.602, "beta": 92.92}, "sites": [["Ag", "2a", 0, 0, 0], ["B", "2e", 0.0495, 0.25, 0.4301], ["C", "2e", 0.0365, 0.25, 0.9752], ["C", "4f", 0.3313, 0.1717, 0.8508], ["C", "4f", 0.3304, 0.0181, 0.3132], ["C", "4f", 0.3587, 0.5768, 0.2865], ["C", "4f", 0.4673, 0.5608, 0.759], ["N", "2e", 0.4478, 0.25, 0.8111], ["N", "4f", 0.1274, 0.1667, 0.9343], ["N", "4f", 0.3255, 0.0028, 0.8278], ["N", "4f", 0.4339, 0.0875, 0.7999], ["H", "2e", 0.8749, 0.25, 0.0483], ["H", "4f", 0.1907, 0.0529, 0.3819], ["H", "4f", 0.2542, 0.6366, 0.3246], ["H", "4f", 0.4184, 0.6346, 0.7592], ["F", "2e", 0.2371, 0.25, 0.3154], ["F", "2e", 0.8272, 0.25, 0.3342], ["F", "4f", 0.0639, 0.1692, 0.5377]], "relaxed_in": "r²SCAN+rVV10", "starting_structure": "a measured one from the Crystallography Open Database"}, "values": {"filled_shells": {"Ag 4d": {"electrons_per_atom": 9.9, "centre_eV": -1.97, "lower_mark_eV": -3.6, "upper_mark_eV": -0.4}, "B 2p": {"electrons_per_atom": 0.8, "centre_eV": -7.21, "lower_mark_eV": -7.5, "upper_mark_eV": -6.1}, "C 2p": {"electrons_per_atom": 2.5, "centre_eV": -6.11, "lower_mark_eV": -10.3, "upper_mark_eV": -2.1}, "N 2p": {"electrons_per_atom": 3.3, "centre_eV": -5.48, "lower_mark_eV": -10.4, "upper_mark_eV": -2.0}, "H 1s": {"electrons_per_atom": 0.7, "centre_eV": -7.22, "lower_mark_eV": -10.7, "upper_mark_eV": -5.1}, "F 2p": {"electrons_per_atom": 5.6, "centre_eV": -4.96, "lower_mark_eV": -7.8, "upper_mark_eV": -3.4}}, "shares_within_0.3_eV_of_the_valence_band_top_percent": {"Ag 4d": 58, "N 2p": 26, "C 2p": 4, "H 1s": 1, "the rest": 11}, "shares_within_0.3_eV_of_the_conduction_band_bottom_percent": {"C 2p": 62, "N 2p": 33, "the rest": 4}, "shares_of_the_highest_filled_state_percent": {"Ag 4d": 57, "N 2p": 28, "C 2p": 5, "H 1s": 1, "the rest": 10}, "shares_of_the_lowest_empty_state_percent": {"C 2p": 62, "N 2p": 35, "the rest": 3}}, "ground_state": {"method": "r²SCAN+rVV10", "program": "our DFT code", "energy_above_hull_meV_per_atom": 246, "magnetic_order": "none"}, "notes_on_the_results": {"notes": ["What a shell has below the lowest energy that is counted, as in the 2s bands of N, O and F, is left out, so its count can be short. That limit may run through a band here, so the marks and centres of C 2p, N 2p and H 1s may depend on it."]}, "run_times": {"this_property": ["Our DFT code, r²SCAN+rVV10 single point with density of states (58 atoms, 60 k-points, 320-point k-mesh for the density of states): 2.2 min on 16 vCPUs (AMD EPYC)."]}}